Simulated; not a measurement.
{"formula": "Rb2Tl2PdO6", "space_group": "C2/m", "property": "spin–orbit splittings at the band edges", "method": {"name": "r²SCAN with spin–orbit coupling", "program": "dft", "known_error": "In our tests on 11 semiconductors with no atom heavier than tellurium, r²SCAN's split-off energies were typically 5% under the measured ones (in Carrier and Wei, arXiv:cond-mat/0403409), while its gaps are usually too narrow, and its spin splittings have had only one test against measurement (Sakano et al., arXiv:1205.3005)."}, "notes": ["The bands, and so the gap, were made self-consistent with spin–orbit coupling, with no atom moved.", "The crystal has an inversion, which with time reversal keeps every level twofold, so no band's spins are split.", "Coordinates of k are in the reciprocal axes of the conventional cell.", "The remaining notes are on the crystal's structure and ground state.", "In our tests on compounds of Rh, Ir, Pd, Pt or Au with oxygen or a halogen, the gap in r²SCAN was typically 30 to 50% narrower than HSE06's, which may itself be too wide."], "structure": {"cell": {"a": 5.802, "b": 9.887, "c": 6.755, "beta": 106.86}, "sites": [["Rb", "4g", 0, 0.1696, 0], ["Tl", "4h", 0, 0.3348, 0.5], ["Pd", "2c", 0, 0, 0.5], ["O", "4i", 0.2365, 0, 0.3324], ["O", "8j", 0.2047, 0.149, 0.669]], "relaxed_in": "r²SCAN", "starting_structure": "a guess, made by putting other elements into another crystal's structure, and relaxing or resizing it with learned potentials"}, "values": {"r²SCAN_gap_without_the_coupling_eV": 1.88, "r²SCAN_gap_with_the_coupling_eV": 1.89, "valence_top_at": "zone-boundary point k = (0, 1, 0.5)", "conduction_bottom_at": "Γ", "valence_spin_splitting_meV": 0, "valence_spin_splitting_coefficient_α_eV_Å": 0, "conduction_spin_splitting_meV": 0, "conduction_spin_splitting_coefficient_α_eV_Å": 0}, "ground_state": {"method": "r²SCAN", "program": "dft", "energy_above_hull_meV_per_atom": 0, "magnetic_order": "none"}, "notes_on_the_results": {"notes": ["Without the coupling, neither edge is a threefold level that lies clear of the other bands, so no split-off energy is given."]}, "run_times": {"this_property": ["r²SCAN+SOC single point with band energies (11 atoms, 48 k-points, with a search for the band edges over many further k-points): 7 s on 16 vCPUs (AMD EPYC)."]}}